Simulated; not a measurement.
{"formula": "LaVO4", "space_group": "P2_1/c", "property": "relaxed structure and ground state", "method": {"name": "r²SCAN", "program": "dft", "in_general": "The crystal is relaxed with density functional theory in a plane-wave PAW code, using r²SCAN, a meta-GGA functional, with spin. DFT starts from a learned potential's guess (PET-MAD or PET-OMat) where that lies near the starting structure, and from the starting structure too where the guess goes far. A few collinear magnetic orders are tried wherever a moment survives, and the relaxation keeps the starting symmetry unless such an order lowers it. All this is at 0 K, for perfectly ordered crystals, without zero-point energy, spin–orbit coupling, a Hubbard U or long-range dispersion forces."}, "structure": {"cell": {"a": 6.724, "b": 7.29, "c": 8.4, "beta": 125.73}, "sites": [["La", "4e", 0.1756, 0.1564, 0.2781], ["V", "4e", 0.3138, 0.6649, 0.1988], ["O", "4e", 0.1116, 0.6562, 0.6141], ["O", "4e", 0.1814, 0.0016, 0.7541], ["O", "4e", 0.3424, 0.6054, 0.0181], ["O", "4e", 0.391, 0.2202, 0.1183]], "relaxed_in": "r²SCAN", "starting_structure": "a measured one from the Crystallography Open Database", "before_relaxation": {"space_group": "P2_1/c", "cell": {"a": 6.725, "b": 7.283, "c": 8.399, "beta": 125.8}, "sites": [["La", "4e", 0.1726, 0.1572, 0.2762], ["V", "4e", 0.3143, 0.6648, 0.1992], ["O", "4e", 0.1102, 0.6564, 0.6143], ["O", "4e", 0.1829, 0.0021, 0.7554], ["O", "4e", 0.3413, 0.605, 0.0171], ["O", "4e", 0.3902, 0.2205, 0.1179]]}}, "values": {"volume_Å3_per_atom": 13.93, "density_g_per_cm3": 5.04, "formation_energy_eV_per_atom": -3.277, "cohesive_energy_eV_per_atom": 6.6, "band_gap_eV": 3.94, "least_direct_gap_eV": 4.03, "magnetic_order": "none"}, "measured": ["Measured at an unlisted temperature: a = 6.725 Å, b = 7.283 Å, c = 8.399 Å and β = 125.80° (Journal of Applied Crystallography, 2010; COD 2300278). The relaxed volume is 0.2% larger. In the measured cell, the relaxed fractional coordinates put every atom within 0.02 Å of its measured place."], "notes_on_the_results": {"notes": ["Relaxed LaVO₄: space group P2_1/c, 24 atoms in the primitive cell, 13.93 Å³ per atom, 5.04 g/cm³", "Neighbours: La has 9 O at 2.50 to 2.91 Å [1 more O at 3.35 Å]. V has 4 O at 1.69 to 1.72 Å [VO₄ tetrahedron, angles 101 to 116°]. O1 has 1 V at 1.71 Å and 3 La (1 at 2.57, 1 at 2.67 and 1 at 2.91 Å). O2 has 1 V at 1.72 Å and 2 La at 2.50 and 2.53 Å. O3 has 1 V at 1.69 Å and 2 La at 2.51 and 2.66 Å. O4 has 1 V at 1.70 Å and 2 La at 2.50 and 2.53 Å. The shortest La–V distance is 3.32 Å.", "Formation energy: −3.277 eV per atom, from double hcp La (space group P6_3/mmc), bcc V (space group Im-3m) and O₂ molecules.", "Magnetism: no moments survive from a start with parallel spins.", "Band gap (r²SCAN): 3.94 eV, indirect, from the zone-boundary point k = (0.5, 0, 0) to a point near k = (0.5, 0.38, 0). The least direct gap is 4.03 eV, at a point near k = (0.33, 0.11, 0.2). Here k is in the reciprocal axes of the conventional cell."]}, "run_times": {"this_calculation": ["The learned potential PET-OMat, first guess at the structure, which DFT may not use (24 atoms): 13 s on 4 vCPUs (AMD EPYC).", "r²SCAN single point, 2 runs (24 atoms): 12 s (36 k-points, spin-polarised) and 12 s (120 k-points) on 16 vCPUs (AMD EPYC).", "r²SCAN relaxation (24 atoms, 36 k-points, 6 steps): 10 s on 16 vCPUs (AMD EPYC).", "r²SCAN single point with band energies, 2 runs (24 atoms, 36 k-points): 10 s (bands at 46 k-points) and 13 s (bands at 90 k-points) on 16 vCPUs (AMD EPYC).", "Together these used 16 vCPU-minutes."]}}